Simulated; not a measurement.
{"formula": "Hg2Cd2ZnSe5", "space_group": "I-4m2", "property": "relaxed structure and formation energy", "method": {"name": "r²SCAN+rVV10", "program": "dft", "known_error": "On compounds with a large volume per atom in our tests, it missed measured formation enthalpies by 0.06 eV per atom and volumes by 1.7% on average. Its competing phases and elements may have used any of our builds. Put on one zero, their energies agreed within 0.13 meV per atom in nine of ten, but about one magnetic run in fifty ended in another state."}, "notes": ["A learned potential took the relaxation's first steps, and DFT finished it. No distortion of lower symmetry was looked for, except any that an order of spins or orbitals brings, so the crystal may be unstable against one.", "The values with spin–orbit coupling rest on a further run, with no atom moved. All the others leave it out.", "The hull is built from a list of measured and predicted phases of these elements, in the same method. Most of those were relaxed by a learned potential and then loosely by DFT, which in a few left the potential's cell as it was.", "A label such as Se1 counts that element's sites, in the structure's order.", "Our list of phases has no other structure of this formula, so none was compared."], "caution": "Some of these results are doubtful; see the notes after them.", "structure": {"cell": {"a": 4.239, "c": 30.427}, "sites": [["Hg", "4e", 0, 0, 0.1977], ["Cd", "4e", 0, 0, 0.406], ["Zn", "2a", 0, 0, 0], ["Se", "2c", 0, 0.5, 0.25], ["Se", "4f", 0, 0.5, 0.0424], ["Se", "4f", 0, 0.5, 0.6452]], "relaxed_in": "r²SCAN+rVV10", "before_relaxation": {"source": "a calculated one, made by putting other elements into a structure from the Materials Project or the Crystallography Open Database and relaxing it with the learned potential PET-OMat", "space_group": "I-4m2", "cell": {"a": 4.338, "c": 30.723}, "sites": [["Hg", "4e", 0, 0, 0.1976], ["Cd", "4e", 0, 0, 0.406], ["Zn", "2a", 0, 0, 0], ["Se", "2c", 0, 0.5, 0.25], ["Se", "4f", 0, 0.5, 0.0425], ["Se", "4f", 0, 0.5, 0.6451]]}}, "values": {"formation_energy_eV_per_atom": -0.535, "energy_above_hull_meV_per_atom": 23, "cohesive_energy_eV_per_atom": 2.47, "band_gap_eV": 0.28, "gap_is_direct": true, "least_direct_gap_eV": 0.28, "density_g_per_cm3": 6.6, "volume_Å3_per_atom": 27.34, "magnetic_order": "none", "formation_energy_with_spin_orbit_eV_per_atom": -0.539, "band_gap_with_spin_orbit_eV": 0.19, "least_direct_gap_with_spin_orbit_eV": 0.19, "dimensions_of_bonding": 3, "is_polar": false, "nearest_neighbours_Å": {"Zn–Se": 2.48, "Cd–Se": 2.63, "Hg–Se": 2.65}, "neighbours": {"Hg": "4 Se at 2.65 Å [HgSe₄ tetrahedron]", "Cd": "4 Se (2 at 2.63 and 2 at 2.64 Å) [CdSe₄ tetrahedron]", "Zn": "4 Se at 2.48 Å [ZnSe₄ tetrahedron, angles 106 to 117°]", "Se1": "4 Hg at 2.65 Å", "Se2": "2 Zn at 2.48 Å and 2 Cd at 2.64 Å", "Se3": "2 Cd at 2.63 Å and 2 Hg at 2.65 Å"}, "lowest_mixture_of_other_formulas": [{"formula": "CdSe", "space_group": "P6_3mc", "share_of_atoms": 0.4, "formation_energy_eV_per_atom": -0.726, "structure_is_from": "the Materials Project"}, {"formula": "HgSe", "space_group": "P3_221", "share_of_atoms": 0.4, "formation_energy_eV_per_atom": -0.254, "structure_is_from": "the Materials Project"}, {"formula": "ZnSe", "space_group": "F-43m", "share_of_atoms": 0.2, "formation_energy_eV_per_atom": -0.828, "structure_is_from": "the Materials Project"}], "energy_above_that_mixture_meV_per_atom": 23}, "notes_on_the_results": {"notes": ["With a gap as narrow as this crystal's, r²SCAN+rVV10 can put the wrong valley lowest, as it does in Ge.", "Through its 4 Se, Hg shares corners with 8 Hg (Hg–Se–Hg 106 to 111°) and 4 Cd. Through its 4 Se, Cd shares corners with 4 Hg, 4 Cd (Cd–Se–Cd 107°) and 4 Zn. Through its 4 Se, Zn shares corners with 8 Cd and 4 Zn (Zn–Se–Zn 117°).", "The formation energy is relative to solid Hg, hcp Cd, hcp Zn and trigonal Se.", "The HgSe in the mixture lies 24 meV per atom below its usual form, which is in space group F-43m (COD 9000047).", "No moments survive from a start with parallel spins.", "The band gap is direct, at Γ.", "Spin–orbit coupling changes the gap by at most a third, and on average narrows the direct gaps by under a third of the least one, so the bands are taken not to be inverted by it.", "In r²SCAN+rVV10, a gap as narrow as this crystal's is often half the real one, or less."]}, "run_times": {"relaxation_and_ground_state": ["r²SCAN+rVV10 single point, 6 runs (10 atoms): from 8 s (49 k-points, light settings) to 55 s (200 k-points) on 4 vCPUs, summing to 2.5 min.", "r²SCAN+rVV10 relaxation (10 atoms, 81 k-points, 5 steps): 21 s on 4 vCPUs (AMD EPYC 9R45).", "r²SCAN+rVV10 single point with band energies (10 atoms, 81 k-points, bands at 60 k-points): 15 s on 16 vCPUs (Intel Xeon).", "r²SCAN+rVV10 single point with band energies, 2 runs (10 atoms, 81 k-points, bands at 3 k-points): 9 to 15 s each on 4 vCPUs.", "r²SCAN+rVV10+SOC single point with band energies (10 atoms, 49 k-points, bands at 6 k-points): 29 s on 4 vCPUs (AMD EPYC 9R45).", "r²SCAN+rVV10+SOC single point with band energies (10 atoms, 49 k-points, with a search for the band edges over many further k-points): 16 s on 16 vCPUs (AMD EPYC).", "Together these used 23 vCPU-minutes."]}}